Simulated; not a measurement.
{"formula": "Y4Bi2AsP", "space_group": "P2/m", "property": "electric field gradients and quadrupole couplings", "method": {"name": "r²SCAN+rVV10", "program": "dft", "known_error": "In our tests on 74 crystals, 83 quadrupole couplings of various elements lay typically 10% from the measured ones, and within 25% four times in five, though small ones can be far off."}, "notes": ["The gradients are for atoms at rest. Vzz is the tensor's principal value of largest size. A coupling is the size of eQVzz/h, for the isotope's tabulated quadrupole moment Q (Stone, IAEA, INDC(NDS)-0833, 2021, and for Bi arXiv:2503.19488). A site's number counts its element's sites in the structure's order. The gradients are calculated with harder PAW data than usual, which can change the gradients at elements other than Bi by about a tenth.", "Spin–orbit coupling is left out, which can move the gradients at and beside Bi. In our tests it moved some heavy elements' by next to nothing, and Bi's in Bi₂Se₃ by over half."], "caution": "Some of these results are doubtful; see the notes after them.", "structure": {"cell": {"a": 7.303, "b": 4.217, "c": 7.444, "beta": 109.07}, "sites": [["Y", "2m", 0.245, 0, 0.7256], ["Y", "2n", 0.2619, 0.5, 0.2762], ["Bi", "1a", 0, 0, 0], ["Bi", "1e", 0.5, 0.5, 0], ["As", "1f", 0, 0.5, 0.5], ["P", "1g", 0.5, 0, 0.5]], "relaxed_in": "r²SCAN+rVV10", "starting_structure": "a calculated one from the Alexandria database"}, "values": {"sites": {"Y1": {"Vzz_1e21_V_per_m2": 0.15, "asymmetry": 0.31}, "Y2": {"Vzz_1e21_V_per_m2": 0.14, "asymmetry": 0.64}, "Bi1": {"Vzz_1e21_V_per_m2": -3.57, "asymmetry": 0.21, "Vzz_axis": "at 51° to its shortest bond (to Y)", "isotope": "209Bi", "quadrupole_coupling_size_MHz": 36.4, "highest_NQR_line_MHz": 6.05}, "Bi2": {"Vzz_1e21_V_per_m2": -1.85, "asymmetry": 0.13, "Vzz_axis": "at 47° to its shortest bond (to Y)", "isotope": "209Bi", "quadrupole_coupling_size_MHz": 18.9, "highest_NQR_line_MHz": 3.15}, "As": {"Vzz_1e21_V_per_m2": -1.53, "asymmetry": 0.29, "isotope": "75As", "quadrupole_coupling_size_MHz": 11.5, "highest_NQR_line_MHz": 5.82}, "P": {"Vzz_1e21_V_per_m2": -0.65, "asymmetry": 0.31}}}, "ground_state": {"method": "r²SCAN+rVV10", "program": "dft", "energy_above_hull_meV_per_atom": 41, "magnetic_order": "none"}, "notes_on_the_results": {"notes": ["At Bi1, a coarser mesh of k-points changes the gradient by 8%.", "At Bi2, a coarser mesh of k-points changes the gradient by 14%.", "By Löwdin's projections, Bi1's p orbital along the axis of Vzz holds 1.32 electrons, and the two across it 1.30 each on average; Bi2's p orbital along the axis of Vzz holds 1.32 electrons, and the two across it 1.30 each on average. These counts move charge from anions to cations, so they compare only between sites with like neighbours, and to about 0.03 electron. In our tests an imbalance of under 0.2 electron followed the gradient poorly.", "At Y1, Y2, As and P, a coarser mesh of k-points may change the gradient by up to a quarter, or by 0.04 × 10²¹ V/m² where it is small."]}, "run_times": {"this_property": ["r²SCAN+rVV10 single point with electric field gradients, 2 runs (8 atoms, 800 eV cutoff): 39 s (864 k-points) and 66 s (1,760 k-points) on 16 vCPUs (AMD EPYC).", "r²SCAN+rVV10 single point (8 atoms, 384 k-points): 13 s on 16 vCPUs (AMD EPYC).", "Together these used 31 vCPU-minutes."]}}